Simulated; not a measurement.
{"formula": "CsNaZn3O4", "space_group": "Cm", "property": "effective masses", "method": {"name": "r²SCAN without spin–orbit coupling or phonons, as the bare bands' conductivity masses, averaged over each edge's carriers at 300 K", "program": "The DFT code and BoltzTraP2 26.3.1", "known_error": "We have no test on bands as narrow as its holes', whose masses depend strongly on the functional, and whose real carriers often hop as small polarons, while in our tests the electrons' masses of 12 semiconductors were 8% off HSE06's."}, "notes": ["A carrier's mass is the harmonic mean over directions.", "The distance to the next band is the least at one k-point, among the states within 0.1 eV of the edge.", "The remaining notes are on the crystal's structure and ground state.", "The gap of an oxide of Zn, Cd, In or tetravalent Sn in r²SCAN is often half the real one."], "structure": {"cell": {"a": 11.921, "b": 3.505, "c": 8.35, "beta": 133}, "sites": [["Cs", "2a", 0, 0, 0], ["Na", "2a", 0.3869, 0, 0.5591], ["Zn", "2a", 0.1965, 0, 0.8356], ["Zn", "2a", 0.6383, 0, 0.4526], ["Zn", "2a", 0.8228, 0, 0.2083], ["O", "2a", 0.2053, 0, 0.6139], ["O", "2a", 0.4071, 0, 0.2081], ["O", "2a", 0.6434, 0, 0.872], ["O", "2a", 0.7517, 0, 0.3561]], "relaxed_in": "r²SCAN", "starting_structure": "a calculated one, made by putting other elements into a structure from the Materials Project or the Crystallography Open Database and relaxing it with the learned potential PET-OMat"}, "values": {"electron_mass_mₑ": 0.31, "electron_masses_by_direction_mₑ": {"at 19° from the normal to the bc plane": 0.35, "across that direction": 0.29}, "electron_density_of_states_mass_mₑ": 0.3, "effective_density_of_conduction_states_at_300_K_per_cm3": 4.1e+18, "conduction_bottom_at": "Γ", "distance_to_the_next_conduction_band_eV": 3.36, "hole_mass_mₑ": 3.4, "hole_masses_by_direction_mₑ": {"along b": 1.8, "at 7° from [10−1]": 4.1, "at 20° from [101]": 14}, "hole_density_of_states_mass_mₑ": 4.5, "effective_density_of_valence_states_at_300_K_per_cm3": 2.4e+20, "valence_top_at": "Γ", "distance_to_the_next_valence_band_eV": 0.02}, "ground_state": {"method": "r²SCAN", "program": "dft", "energy_above_hull_meV_per_atom": 20, "magnetic_order": "none"}, "run_times": {"this_property": ["r²SCAN single point with band energies (9 atoms, 81 k-points, bands at 119 k-points): 27 s on 4 vCPUs (Intel Xeon).", "r²SCAN single point with band energies, 4 runs (9 atoms, 81 k-points): from 6 s (bands at 287 k-points) to 14 s (bands at 320 k-points) on 16 vCPUs, summing to 34 s.", "BoltzTraP2, band interpolation and Boltzmann transport (9 atoms, 4 bands, 615 irreducible k-points): 10 s on 4 vCPUs (AMD EPYC).", "Together these used 12 vCPU-minutes."]}}